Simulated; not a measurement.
{"formula": "SiC", "space_group": "P3m1", "property": "orbital make-up of the electronic states", "method": {"name": "r²SCAN, with Löwdin's projections of the states", "program": "our DFT code", "known_error": "In our tests on 61 crystals, our DFT code and VASP agreed within 0.05 eV on a centre and 1 point on a share nine times in ten, but another choice of orbitals often changes a share by 10 to 60% of itself, and typically moves a centre by 0.1 eV, or by 0.3 for an early metal's d and 0.7 for a metal's p."}, "notes": ["Our DFT code projects the states on free atoms' orbitals, made orthogonal by Löwdin's method, and our own script averages over energy, so counts and shares are approximate.", "A shell's centre is the mean energy of the middle 80% of its filled states, over all its element's atoms, and its marks are the means around their 10% and 90% points. Its count includes its share of the bonds, so a formally empty shell has one too.", "Energies are from the valence-band top, and states are counted down to −17 eV. A shell may have gaps between its marks, so its centre is a mean and needn't be a level. Weight in a distant band can pull a mark far out, and the centre too.", "The shares of the highest filled and the lowest empty state are means over any states that are degenerate with them. Those within 0.3 eV can differ, since a flatter band nearby can outweigh that state.", "The remaining notes are on the crystal's structure and ground state.", "The gap in r²SCAN is typically 20 to 30% too narrow, by our tests."], "caution": "Some of these results are doubtful; see the notes after them.", "values": {"filled_shells": {"Si 3p": {"electrons_per_atom": 2.0, "centre_eV": null, "lower_mark_eV": null, "upper_mark_eV": -1.7}, "C 2p": {"electrons_per_atom": 3.8, "centre_eV": -3.68, "lower_mark_eV": -7.7, "upper_mark_eV": -1.1}}, "shares_within_0.3_eV_of_the_valence_band_top_percent": {"C 2p": 89, "Si 3p": 7, "the rest": 4}, "shares_within_0.3_eV_of_the_conduction_band_bottom_percent": {"Si 3p": 49, "C 2p": 7, "the rest": 45}, "shares_of_the_highest_filled_state_percent": {"C 2p": 92, "Si 3p": 4, "the rest": 4}, "shares_of_the_lowest_empty_state_percent": {"Si 3p": 49, "C 2p": 5, "the rest": 46}}, "structure": {"cell": {"a": 3.078, "c": 67.986}, "sites": [["Si", "1a", 0, 0, 0], ["Si", "1a", 0, 0, 0.0741], ["Si", "1a", 0, 0, 0.1482], ["Si", "1a", 0, 0, 0.2963], ["Si", "1a", 0, 0, 0.3704], ["Si", "1a", 0, 0, 0.5185], ["Si", "1a", 0, 0, 0.5926], ["Si", "1a", 0, 0, 0.7408], ["Si", "1a", 0, 0, 0.8519], ["Si", "1b", "1/3", "2/3", 0.0371], ["Si", "1b", "1/3", "2/3", 0.1852], ["Si", "1b", "1/3", "2/3", 0.2593], ["Si", "1b", "1/3", "2/3", 0.4074], ["Si", "1b", "1/3", "2/3", 0.4815], ["Si", "1b", "1/3", "2/3", 0.6296], ["Si", "1b", "1/3", "2/3", 0.7037], ["Si", "1b", "1/3", "2/3", 0.7778], ["Si", "1b", "1/3", "2/3", 0.926], ["Si", "1c", "2/3", "1/3", 0.1111], ["Si", "1c", "2/3", "1/3", 0.2222], ["Si", "1c", "2/3", "1/3", 0.3333], ["Si", "1c", "2/3", "1/3", 0.4445], ["Si", "1c", "2/3", "1/3", 0.5556], ["Si", "1c", "2/3", "1/3", 0.6667], ["Si", "1c", "2/3", "1/3", 0.8148], ["Si", "1c", "2/3", "1/3", 0.8889], ["Si", "1c", "2/3", "1/3", 0.963], ["C", "1a", 0, 0, 0.0278], ["C", "1a", 0, 0, 0.1019], ["C", "1a", 0, 0, 0.176], ["C", "1a", 0, 0, 0.3241], ["C", "1a", 0, 0, 0.3982], ["C", "1a", 0, 0, 0.5463], ["C", "1a", 0, 0, 0.6204], ["C", "1a", 0, 0, 0.7686], ["C", "1a", 0, 0, 0.8797], ["C", "1b", "1/3", "2/3", 0.0649], ["C", "1b", "1/3", "2/3", 0.213], ["C", "1b", "1/3", "2/3", 0.2871], ["C", "1b", "1/3", "2/3", 0.4352], ["C", "1b", "1/3", "2/3", 0.5093], ["C", "1b", "1/3", "2/3", 0.6574], ["C", "1b", "1/3", "2/3", 0.7315], ["C", "1b", "1/3", "2/3", 0.8056], ["C", "1b", "1/3", "2/3", 0.9538], ["C", "1c", "2/3", "1/3", 0.139], ["C", "1c", "2/3", "1/3", 0.2501], ["C", "1c", "2/3", "1/3", 0.3612], ["C", "1c", "2/3", "1/3", 0.4723], ["C", "1c", "2/3", "1/3", 0.5834], ["C", "1c", "2/3", "1/3", 0.6945], ["C", "1c", "2/3", "1/3", 0.8426], ["C", "1c", "2/3", "1/3", 0.9167], ["C", "1c", "2/3", "1/3", 0.9908]], "relaxed_in": "r²SCAN", "starting_structure": "a calculated one from the Materials Project"}, "ground_state": {"method": "r²SCAN", "program": "our DFT code", "energy_above_hull_meV_per_atom": 0, "magnetic_order": "none"}, "notes_on_the_results": {"notes": ["Part of Si 3p lies far down, among the s bands, which pull its lower mark down to −13.2 eV, and can pull its centre too, which comes out at −6.20 eV, so neither is given as a value.", "The rest of the states lies in shells that aren't named, such as most elements' outer s, or in no orbital, as between the atoms. At the conduction-band bottom it is so large that the named shells are a poor description.", "The remaining notes are on the crystal's structure and ground state.", "Another structure of this formula is level with the crystal within the error of its estimate. The estimate rests on a stored DFT result in VASP's r²SCAN, shifted by a fit to the scale of our DFT code's r²SCAN. Only the shift depends on a structure that a learned potential relaxed."]}, "run_times": {"this_property": ["Our DFT code, r²SCAN single point with density of states (54 atoms, 300 k-points, 1,323-point k-mesh for the density of states): 3.2 min on 16 vCPUs (AMD EPYC)."]}}